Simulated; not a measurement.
{"formula": "C16H11Cl7CoN3", "space_group": "P-1", "property": "orbital make-up of the electronic states", "method": {"name": "r²SCAN+rVV10, with Löwdin's projections of the states", "program": "our DFT code", "known_error": "In our tests on 61 crystals, our DFT code and VASP agreed within 0.05 eV on a centre and 1 point on a share nine times in ten, but another choice of orbitals often changes a share by 10 to 60% of itself, and typically moves a centre by 0.1 eV, or by 0.3 for an early metal's d and 0.7 for a metal's p."}, "notes": ["Our DFT code projects the states on free atoms' orbitals, made orthogonal by Löwdin's method, and our own script averages over energy, so counts and shares are approximate.", "A shell's centre is the mean energy of the middle 80% of its filled states, over all its element's atoms, and its marks are the means around their 10% and 90% points. Its count includes its share of the bonds, so a formally empty shell has one too.", "Energies are from the valence-band top, and states are counted down to −12 eV. A shell may have gaps between its marks, so its centre is a mean and needn't be a level. Weight in a distant band can pull a mark far out, and the centre too.", "The shares of the highest filled and the lowest empty state are means over any states that are degenerate with them. Those within 0.3 eV can differ, since a flatter band nearby can outweigh that state.", "The rest of the states lies in shells that aren't named, such as most elements' outer s, or in no orbital, as between the atoms. Most metals' empty p shells aren't projected on, so their neighbours' counts and shares take in part of that weight.", "The remaining notes are on the crystal's structure and ground state.", "In a crystal of molecules, the gap in r²SCAN+rVV10 was typically 35 to 45% narrower than by G₀W₀ in our tests."], "caution": "Some of these results are doubtful; see the notes after them.", "values": {"filled_shells": {"Co 3d": {"electrons_per_atom": 7.4, "centre_eV": -1.34, "lower_mark_eV": -4.0, "upper_mark_eV": -0.1}, "C 2p": {"electrons_per_atom": 2.7, "centre_eV": -5.4, "lower_mark_eV": -9.7, "upper_mark_eV": -1.7}, "N 2p": {"electrons_per_atom": 3.4, "centre_eV": -5.4, "lower_mark_eV": -9.9, "upper_mark_eV": -2.1}, "H 1s": {"electrons_per_atom": 0.7, "centre_eV": -6.17, "lower_mark_eV": -10.1, "upper_mark_eV": -3.4}, "Cl 3p": {"electrons_per_atom": 5.3, "centre_eV": -2.2, "lower_mark_eV": -5.6, "upper_mark_eV": -0.5}}, "shares_within_0.3_eV_of_the_valence_band_top_percent": {"Co 3d": 48, "Cl 3p": 46, "C 2p": 4, "N 2p": 1, "the rest": 1}, "shares_within_0.3_eV_of_the_conduction_band_bottom_percent": {"C 2p": 40, "Co 3d": 25, "N 2p": 15, "Cl 3p": 15, "the rest": 4}, "shares_of_the_highest_filled_state_percent": {"Co 3d": 54, "Cl 3p": 40, "C 2p": 4, "N 2p": 1, "the rest": 1}, "shares_of_the_lowest_empty_state_percent": {"C 2p": 70, "N 2p": 21, "Co 3d": 3, "Cl 3p": 2, "the rest": 3}}, "structure": {"cell": {"a": 8.342, "b": 10.47, "c": 11.545, "alpha": 92.8, "beta": 110.35, "gamma": 89.03}, "sites": [["Co", "2i", 0.1809, 0.1897, 0.3043], ["C", "2i", 0.0081, 0.2002, 0.5912], ["C", "2i", 0.0275, 0.1749, 0.4775], ["C", "2i", 0.0938, 0.886, 0.6347], ["C", "2i", 0.1287, 0.9527, 0.8377], ["C", "2i", 0.14, 0.2651, 0.6833], ["C", "2i", 0.2489, 0.6741, 0.0215], ["C", "2i", 0.2538, 0.9324, 0.6469], ["C", "2i", 0.2897, 0.0014, 0.8553], ["C", "2i", 0.2893, 0.2998, 0.6642], ["C", "2i", 0.2984, 0.6024, 0.4852], ["C", "2i", 0.3009, 0.27, 0.5488], ["C", "2i", 0.343, 0.627, 0.6117], ["C", "2i", 0.3543, 0.989, 0.7598], ["C", "2i", 0.4102, 0.6372, 0.4268], ["C", "2i", 0.4366, 0.3044, 0.5032], ["C", "2i", 0.4973, 0.6875, 0.6762], ["N", "2i", 0.0352, 0.8938, 0.7312], ["N", "2i", 0.1711, 0.2103, 0.4607], ["N", "2i", 0.3957, 0.2784, 0.3797], ["H", "2i", 0.1048, 0.8301, 0.3914], ["H", "2i", 0.0729, 0.9592, 0.9095], ["H", "2i", 0.1323, 0.6855, 0.9423], ["H", "2i", 0.1799, 0.5544, 0.4316], ["H", "2i", 0.2589, 0.6027, 0.661], ["H", "2i", 0.2992, 0.9264, 0.5693], ["H", "2i", 0.3602, 0.0489, 0.9434], ["H", "2i", 0.3909, 0.3495, 0.7369], ["H", "2i", 0.3787, 0.6179, 0.3283], ["H", "2i", 0.481, 0.0227, 0.7711], ["H", "2i", 0.4617, 0.2886, 0.2256], ["Cl", "2i", 0.0419, 0.3787, 0.265], ["Cl", "2i", 0.118, 0.3042, 0.8226], ["Cl", "2i", 0.1907, 0.1721, 0.1121], ["Cl", "2i", 0.2337, 0.5272, 0.0869], ["Cl", "2i", 0.2674, 0.8034, 0.13], ["Cl", "2i", 0.3143, 0.0013, 0.3552], ["Cl", "2i", 0.425, 0.6724, 0.9682]], "relaxed_in": "r²SCAN+rVV10", "starting_structure": "a measured one from the Crystallography Open Database"}, "ground_state": {"method": "r²SCAN+rVV10", "program": "our DFT code", "energy_above_hull_meV_per_atom": 237, "magnetic_order": "none"}, "notes_on_the_results": {"notes": ["What a shell has below the lowest energy that is counted, as in the 2s bands of N, O and F, is left out, so its count can be short. That limit may run through a band here, so the marks and centres of H 1s may depend on it."]}, "run_times": {"this_property": ["Our DFT code, r²SCAN+rVV10 single point with density of states (76 atoms, 36 k-points, 210-point k-mesh for the density of states): 8.2 min on 16 vCPUs (Intel Xeon)."]}}